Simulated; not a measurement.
{"formula": "RbAuC2", "space_group": "P4/mmm", "property": "refractive index and optical absorption", "method": {"name": "r²SCAN with spin–orbit coupling, by independent particles, with the shift that would give HSE06's gap without the coupling, and without excitons, local fields or phonons", "program": "dft", "known_error": "In our tests it missed 15 measured gaps of compounds of Tl, Pb or Bi by 0.4 eV on average, mostly too low, and eight refractive indices were 4% too high."}, "notes": ["Each transition is smeared by 0.1 eV, which limits how well an onset is placed.", "Local fields, which are strong in a molecule or a molecular ion, would lower the index most along its bonds, and can halve the birefringence.", "The onsets share the error of HSE06's gap. In our tests on 150 semiconductors to which it gave 1 to 4 eV, HSE06 missed the measured gap by 0.3 eV on average, and was up to about 1 eV too narrow in ionic ones.", "The remaining notes are on the crystal's structure and ground state.", "In an intermetallic compound, boride, carbide or silicide of a transition metal, the gap in r²SCAN can be too wide as well as too narrow.", "With spin–orbit coupling a gap in r²SCAN is usually too narrow, so it needn't be nearer the real one than the gap without."], "values": {"refractive_index_at_long_wavelengths": 1.98, "electronic_permittivity": 3.93, "refractive_index_at_589_nm": 2.13, "refractive_index_at_589_nm_by_polarisation": {"across c": 1.76, "along c": 2.72}, "birefringence_at_long_wavelengths": 0.712, "birefringence_at_589_nm": 0.952, "abbe_number": null, "onset_of_direct_absorption_at_1_per_μm_eV": 2.86, "onset_above_band_gap_eV": 0.27, "onset_of_direct_absorption_at_10_per_μm_eV": 3.08, "direct_absorption_at_589_nm_per_μm": 0, "efficiency_of_an_ideal_solar_cell_0.5_μm_thick_by_direct_absorption_percent": 6.0}, "structure": {"cell": {"a": 4.493, "c": 5.191}, "sites": [["Rb", "1a", 0, 0, 0], ["Au", "1d", 0.5, 0.5, 0.5], ["C", "2h", 0.5, 0.5, 0.1194]], "relaxed_in": "r²SCAN", "starting_structure": "a calculated one from the Materials Project"}, "ground_state": {"method": "r²SCAN", "program": "dft", "energy_above_hull_meV_per_atom": 309, "magnetic_order": "none"}, "notes_on_the_results": {"notes": ["Every transition is moved up by 0.75 eV, which without the coupling would make the least direct gap 3.09 eV, as in HSE06. The coupling narrows r²SCAN's least direct gap by 0.38 eV, to 1.96 eV, which the shift makes 2.71 eV. It narrows r²SCAN's band gap by 0.38 eV, and the same change turns the 2.97 eV in HSE06 into 2.59 eV.", "Some polarisation reaches 1 per μm at 2.82 eV, and at 3.30 eV all of them do, a spread of 0.48 eV. By axis, it is first reached at 3.30 eV across c and 2.82 eV along c.", "Up to 10 eV, the mean ε₂, smoothed by 0.1 eV, has peaks of 3.7 at 3.5 eV, 4.0 at 4.8 eV and 1.6 at 8.1 eV.", "The mean index rises by 0.1615 from 656 to 486 nm, for an Abbe number of 7.0, which doesn't count, since the crystal absorbs at or near those wavelengths.", "Sunlight (AM1.5G) offers 5.2 mA/cm² above the band gap of 2.59 eV, of which a film 500 nm thick on a mirror, with no reflection at its front, absorbs 2.9 by direct transitions. With only the radiative loss of a perfect absorber with that gap, a film's efficiency would be 6.0%.", "Without the coupling, by the same functional and shift, absorption would reach 1 per μm at 3.09 eV, which is 0.12 eV above its band gap of 2.97 eV; the spread between polarisations would be 1.26 eV; the index at 589 nm would be 2.09; the Abbe number would be 8.2; a film's efficiency would be 3.5%."]}, "run_times": {"this_property": ["r²SCAN single point (4 atoms, 5×5×5 k-mesh): 5 s on 4 vCPUs (AMD EPYC).", "HSE06 single point with band energies (4 atoms, 5×5×5 k-mesh, bands at 5 k-points): 9 s on 16 vCPUs (AMD EPYC).", "r²SCAN+SOC single point with band energies (4 atoms, 5×5×5 k-mesh, with a search for the band edges over many further k-points): 7 s on 16 vCPUs (AMD EPYC).", "r²SCAN+SOC single point with independent-particle optics (4 atoms, 216 k-points, 46,656-point k-mesh for the optics, 76 bands): 6.0 min on 16 vCPUs (AMD EPYC).", "r²SCAN single point with independent-particle optics (4 atoms, 216 k-points, 46,656-point k-mesh for the optics, 38 bands): 46 s on 16 vCPUs (AMD EPYC).", "r²SCAN single point with independent-particle optics (4 atoms, 150 k-points, 75-point k-mesh for the optics, 38 bands, k·p interpolation between the k-points): 24 s on 4 vCPUs (AMD EPYC).", "Together these used 1.9 vCPU-hours."]}}